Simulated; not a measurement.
{"material": "PbHfO₃/PbZr₀.₂₅Sn₀.₇₅O₃ on PrScO₃(001)", "family": "junctions of perovskite oxides", "design": {"substrate": "PrScO3", "face": "001", "first": "PbHfO3", "second": "PbZr0.25Sn0.75O3"}, "junction": "PbHfO₃/PbZr₀.₂₅Sn₀.₇₅O₃ on PrScO₃(001)", "structure": "perovskite", "substrate": "PrScO₃", "face": "(001)", "method": {"program": "dft", "version": "0.2.0 for most permittivities and relaxations of superlattices", "settings": "PAW at 520 eV. Each layer is relaxed in r²SCAN as a strained bulk crystal. Its band edges are those of a dielectric-dependent hybrid, which is PBE0 with its share of exact exchange set once to the inverse of the layer's electronic permittivity in r²SCAN. r²SCAN adds the shifts from a finer k-mesh and from spin–orbit coupling. The potentials at the atoms of an r²SCAN superlattice line up the two layers, whose middles are held while the interfaces relax, and the barriers are the mean of its two interfaces'."}, "check_against_measurements": {"summary": "The barrier for holes was compared with five measured junctions (Schafranek et al., 2011; Treske et al., 2015; Baniecki et al., 2017; Kim et al., 2019; Hoffmann et al., 2026), which are too few for a verdict. Two of the five are photoemission values that their authors think 0.3 and 0.4 eV too small, and two more junctions were left out since laboratories disagree. Its mean error was 0.58 eV in a value, more than the measured values' mean size of 0.34 eV, and 0.43 eV in a change between two junctions, which beats predicting no change (0.73 eV) only through one of the five. Two barriers calculated as 1.1 eV were measured as 0.16 and 0.30 eV, and one calculated as −0.54 eV as 0.15 eV. HSE06, which hadn't been chosen beforehand, did better on the same five, with 0.37 eV in a value and 0.16 eV in a change. The barrier for electrons did worse than predicting no change, with a mean error of 1.2 eV on six junctions, whose values were derived from valence offsets and gaps, or from tunnelling fits that their authors call underestimates (Kim et al., 2017 and 2019; Cho et al., 2021). Alloys and the gaps are unchecked.", "properties": {"barrier for holes": {"bar": "missed, with too few cases, an error in a change of 0.43 eV, against a bar of 0.35 and 0.73 for predicting no change, and an error in a value of 0.58 eV, against a bar of 0.17", "least_change_taken_as_resolved": "0.75 eV"}}, "failed": {"barrier for electrons": "an error in a change of 0.83 eV, against a bar of 0.13 and 0.27 for predicting no change"}}, "warnings": "An alloy is one small ordered cell, the interfaces are undoped, and the atoms don't vibrate. Whether a layer could be grown, or would relax its strain, separate or take another structure, is untested. Each bulk layer keeps a centre of inversion, so a ferroelectric is calculated unpolarised. The superlattice's free planes can polarise. In five junctions with a titanate, barring their moves in the plane changed the r²SCAN line-up by up to 0.05 eV. Relaxed in the DFT code's r²SCAN, eleven alloys' lattice constants lay from 0.1% below to 0.8% above the interpolated ones, so an alloy's strains can be out by that much. Two B cations in equal amounts are in rock-salt order, whose gap may be far from a random alloy's. The layers share an AO plane at one interface and a BO₂ plane at the other, and the barriers are the mean of the two. Those planes leave no charge even where the cations' valences differ, so any electron gas is left out.", "definitions": "The barrier for electrons is the second layer's conduction edge less the first's, and that for holes is the first's valence edge less the second's. Of the four methods, the last is the result, and the only one that the check against measurements speaks of. The substrate only sets the lattice in the plane. Strain is positive under tension, against a lattice that in an alloy is interpolated linearly between calculated ones.", "barriers_from_the_first_layer_into_the_second_eV": {"r²SCAN": {"electrons": -0.396, "holes": 0.265}, "HSE06": {"electrons": -0.419, "holes": 0.336}, "dielectric-dependent hybrid": {"electrons": -0.403, "holes": 0.341}, "that hybrid with spin–orbit coupling": {"electrons": -0.37, "holes": 0.345}}, "calculated_alignment": "staggered (type II)", "layers": [{"material": "PbHfO₃", "is_an_ordered_model_of_an_alloy": false, "strains_along_the_cell_vectors_in_the_plane_percent": [-1.82, -1.82], "principal_strains_in_the_plane_percent": [-1.82, -1.82], "strain_along_the_growth_percent": 1.6, "mean_bonds_A": {"Hf–O": 2.079}, "mean_B_O_B_angles_degrees": {"in the plane": 156.3, "across the plane": 162.6}, "electronic_permittivity_r2scan": 5.79, "share_of_exact_exchange": 0.173, "orbitals_of_the_edges_r2scan": {"valence": {"O 2p": 0.755, "Pb 6s": 0.237}, "conduction": {"O 2s": 0.151, "O 2p": 0.083, "Hf 5s": 0.01, "Hf 6s": 0.006, "Hf 5d": 0.049, "Pb 6p": 0.699}}, "gap_eV": {"r²SCAN": 3.073, "HSE06": 3.633, "dielectric-dependent hybrid": 3.789, "that hybrid with spin–orbit coupling": 3.424}, "structure_before_relaxing_A": {"symbols": ["O", "O", "O", "O", "O", "O", "O", "O", "O", "O", "O", "O", "Hf", "Hf", "Hf", "Hf", "Pb", "Pb", "Pb", "Pb"], "cell": [[5.708, 0.0, 0.0], [0.0, 5.708, 0.0], [0.0, 0.0, 8.313274]], "positions": [[1.2843, 1.5697, -0.207838], [4.1383, 1.2843, 0.207838], [1.5697, 4.4237, -0.207838], [4.4237, 4.1383, 0.207838], [0.285392, 0.0, 2.078319], [2.568608, 2.854, 2.078319], [1.2843, 1.5697, 4.364475], [4.1383, 1.2843, 3.948799], [1.5697, 4.4237, 4.364475], [4.4237, 4.1383, 3.948799], [-0.285392, 0.0, 6.234956], [3.139392, 2.854, 6.234956], [0.0, 0.0, 0.0], [2.854, 2.854, 0.0], [0.0, 0.0, 4.156637], [2.854, 2.854, 4.156637], [2.854, 0.0, 2.078319], [0.0, 2.854, 2.078319], [2.854, 0.0, 6.234956], [0.0, 2.854, 6.234956]]}, "structure_after_relaxing_A": {"symbols": ["O", "O", "O", "O", "O", "O", "O", "O", "O", "O", "O", "O", "Hf", "Hf", "Hf", "Hf", "Pb", "Pb", "Pb", "Pb"], "cell": [[5.708, 0.0, 0.0], [0.0, 5.708, 0.0], [0.0, 0.0, 8.353467]], "positions": [[1.172421, 1.680335, 8.130644], [4.026421, 1.173665, 0.222823], [1.681579, 4.534335, 8.130644], [4.535579, 4.027665, 0.222823], [0.316611, 0.039615, 2.088367], [2.537389, 2.893615, 2.088367], [1.172421, 1.680335, 4.399557], [4.026421, 1.173665, 3.95391], [1.681579, 4.534335, 4.399557], [4.535579, 4.027665, 3.95391], [5.391389, -0.039615, 6.2651], [3.170611, 2.814385, 6.2651], [0.0, 0.0, -0.0], [2.854, 2.854, -0.0], [0.0, 0.0, 4.176734], [2.854, 2.854, 4.176734], [2.844418, -0.08499, 2.088367], [0.009582, 2.76901, 2.088367], [2.863582, 0.08499, 6.2651], [-0.009582, 2.93899, 6.2651]]}}, {"material": "PbZr₀.₂₅Sn₀.₇₅O₃", "is_an_ordered_model_of_an_alloy": true, "strains_along_the_cell_vectors_in_the_plane_percent": [-1.26, -1.26], "principal_strains_in_the_plane_percent": [-1.26, -1.26], "strain_along_the_growth_percent": 1.56, "mean_bonds_A": {"Zr–O": 2.086, "Sn–O": 2.062}, "mean_B_O_B_angles_degrees": {"in the plane": 158.4, "across the plane": 164.6}, "electronic_permittivity_r2scan": 5.61, "share_of_exact_exchange": 0.178, "orbitals_of_the_edges_r2scan": {"valence": {"O 2s": 0.006, "O 2p": 0.711, "Sn 5p": 0.009, "Pb 6s": 0.262, "Pb 6p": 0.009}, "conduction": {"O 2s": 0.137, "O 2p": 0.062, "Zr 4d": 0.016, "Pb 6p": 0.779}}, "gap_eV": {"r²SCAN": 2.943, "HSE06": 3.551, "dielectric-dependent hybrid": 3.726, "that hybrid with spin–orbit coupling": 3.399}, "structure_before_relaxing_A": {"symbols": ["O", "O", "O", "O", "O", "O", "O", "O", "O", "O", "O", "O", "Zr", "Sn", "Sn", "Sn", "Pb", "Pb", "Pb", "Pb"], "cell": [[5.708, 0.0, 0.0], [0.0, 5.708, 0.0], [0.0, 0.0, 8.237571]], "positions": [[1.2843, 1.5697, -0.205954], [4.1383, 1.2843, 0.205954], [1.5697, 4.4237, -0.205954], [4.4237, 4.1383, 0.205954], [0.28538, 0.0, 2.059393], [2.56862, 2.854, 2.059393], [1.5697, 1.2843, 4.324739], [4.4237, 1.5697, 3.912832], [1.2843, 4.1383, 4.324739], [4.1383, 4.4237, 3.912832], [-0.28538, 0.0, 6.178178], [3.13938, 2.854, 6.178178], [0.0, 0.0, 0.0], [2.854, 2.854, 0.0], [0.0, 0.0, 4.118785], [2.854, 2.854, 4.118785], [2.854, 0.0, 2.059393], [0.0, 2.854, 2.059393], [2.854, 0.0, 6.178178], [0.0, 2.854, 6.178178]]}, "structure_after_relaxing_A": {"symbols": ["O", "O", "O", "O", "O", "O", "O", "O", "O", "O", "O", "O", "Zr", "Sn", "Sn", "Sn", "Pb", "Pb", "Pb", "Pb"], "cell": [[5.708, 0.0, 0.0], [0.0, 5.708, 0.0], [0.044798, -0.041762, 8.30224]], "positions": [[1.261416, 1.621124, 8.110798], [4.024884, 1.199398, -0.001272], [1.727914, 4.46684, 8.303512], [4.491381, 4.045114, 0.191442], [0.193838, 0.163784, 2.105381], [2.645431, 2.623985, 2.092974], [1.714132, 1.145832, 4.358616], [4.584819, 1.69099, 4.148922], [1.167979, 3.975248, 4.153318], [4.038666, 4.520406, 3.943624], [5.55896, -0.205546, 6.196858], [3.107367, 3.042253, 6.209265], [0.0, -0.0, 0.0], [2.854, 2.854, 0.0], [0.022399, -0.020881, 4.15112], [2.876399, 2.833119, 4.15112], [2.811465, 0.059283, 2.057892], [0.074515, 2.803512, 2.123791], [2.941333, -0.101045, 6.244347], [-0.029718, 2.862726, 6.178449]]}}], "superlattice": {"thicknesses_A": {"PbHfO₃": 23.0, "PbZr₀.₂₅Sn₀.₇₅O₃": 27.0}, "atoms_held": [1, 3, 6, 8, 11, 14, 17, 20, 23, 26, 29, 31, 34, 36, 39, 42, 45, 48, 51, 53, 56, 59, 63, 66, 70, 73, 76, 79, 82, 85, 89, 92, 95, 98, 102, 105, 108, 111, 115, 118], "structure_before_relaxing_A": {"symbols": ["O", "O", "O", "O", "O", "O", "O", "O", "O", "O", "O", "O", "O", "O", "O", "O", "O", "O", "O", "O", "O", "O", "O", "O", "O", "O", "O", "O", "O", "O", "O", "O", "O", "Hf", "Hf", "Hf", "Hf", "Hf", "Hf", "Hf", "Hf", "Hf", "Hf", "Hf", "Pb", "Pb", "Pb", "Pb", "Pb", "Pb", "Pb", "Pb", "Pb", "Pb", "Pb", "O", "O", "O", "O", "O", "O", "O", "O", "O", "O", "O", "O", "O", "O", "O", "O", "O", "O", "O", "O", "O", "O", "O", "O", "O", "O", "O", "O", "O", "O", "O", "O", "O", "O", "O", "O", "O", "O", "O", "Zr", "Zr", "Zr", "Sn", "Sn", "Sn", "Sn", "Sn", "Sn", "Sn", "Sn", "Sn", "Sn", "Pb", "Pb", "Pb", "Pb", "Pb", "Pb", "Pb", "Pb", "Pb", "Pb", "Pb", "Pb", "Pb"], "cell": [[5.708, 0.0, 0.0], [0.0, 5.708, 0.0], [0.145594, -0.135726, 49.954314]], "positions": [[1.318014, 1.544608, 49.731491], [1.172421, 1.680335, 8.130644], [1.172421, 1.680335, 16.484111], [4.026421, 1.173665, 8.57629], [4.026421, 1.173665, 16.929757], [1.827172, 4.398608, 49.731491], [1.681579, 4.534335, 8.130644], [1.681579, 4.534335, 16.484111], [4.535579, 4.027665, 8.57629], [4.535579, 4.027665, 16.929757], [0.316611, 0.039615, 2.088367], [0.316611, 0.039615, 10.441834], [0.316611, 0.039615, 18.795301], [2.537389, 2.893615, 2.088367], [2.537389, 2.893615, 10.441834], [2.537389, 2.893615, 18.795301], [1.172421, 1.680335, 4.399557], [1.172421, 1.680335, 12.753024], [1.172421, 1.680335, 21.106491], [4.026421, 1.173665, 3.95391], [4.026421, 1.173665, 12.307377], [4.026421, 1.173665, 20.660844], [1.681579, 4.534335, 4.399557], [1.681579, 4.534335, 12.753024], [1.681579, 4.534335, 21.106491], [4.535579, 4.027665, 3.95391], [4.535579, 4.027665, 12.307377], [4.535579, 4.027665, 20.660844], [5.391389, 5.668385, 6.2651], [5.391389, -0.039615, 14.618567], [3.170611, 2.814385, 6.2651], [3.170611, 2.814385, 14.618567], [3.170611, 2.814385, 22.972034], [0.0, 0.0, -0.0], [5.708, 0.0, 8.353467], [5.708, 0.0, 16.706934], [2.854, 2.854, 8.353467], [2.854, 2.854, 16.706934], [5.708, 0.0, 4.176734], [5.708, 0.0, 12.530201], [5.708, 0.0, 20.883668], [2.854, 2.854, 4.176734], [2.854, 2.854, 12.530201], [2.854, 2.854, 20.883668], [2.844418, 5.62301, 2.088367], [2.844418, 5.62301, 10.441834], [2.844418, 5.62301, 18.795301], [0.009582, 2.76901, 2.088367], [5.717582, 2.76901, 10.441834], [5.717582, 2.76901, 18.795301], [2.863582, 0.08499, 6.2651], [2.863582, 0.08499, 14.618567], [5.698418, 2.93899, 6.2651], [5.698418, 2.93899, 14.618567], [5.698418, 2.93899, 22.972034], [1.227818, 1.652446, 24.856152], [1.272616, 1.610684, 33.158392], [1.317414, 1.568922, 41.460632], [4.036084, 1.188958, 25.046322], [4.080882, 1.147195, 33.348562], [4.12568, 1.105434, 41.650802], [4.170478, 1.063671, 49.953042], [1.694316, 4.498161, 25.048866], [1.739114, 4.456399, 33.351106], [1.783912, 4.414638, 41.653346], [4.502581, 4.034673, 25.239036], [4.547379, 3.992911, 33.541276], [4.592177, 3.951149, 41.843516], [4.491381, 4.045114, 0.191442], [0.205038, 0.153344, 27.152975], [0.249836, 0.111582, 35.455215], [0.294634, 0.06982, 43.757455], [2.656631, 2.613544, 27.140568], [2.701429, 2.571783, 35.442808], [2.746227, 2.53002, 43.745048], [1.725332, 1.135392, 29.40621], [1.77013, 1.093629, 37.70845], [1.814928, 1.051868, 46.01069], [4.596019, 1.68055, 29.196516], [4.640817, 1.638788, 37.498756], [4.685615, 1.597026, 45.800996], [1.179179, 3.964807, 29.200912], [1.223977, 3.923046, 37.503152], [1.268775, 3.881283, 45.805392], [4.049866, 4.509966, 28.991218], [4.094664, 4.468203, 37.293458], [4.139462, 4.426441, 45.595698], [5.525362, 5.533776, 22.942212], [5.57016, 5.492014, 31.244452], [5.614958, 5.450252, 39.546692], [5.659756, 5.40849, 47.848932], [3.118567, 3.031812, 31.256859], [3.163365, 2.99005, 39.559099], [3.208163, 2.948288, 47.861339], [5.7192, -0.01044, 25.047594], [5.763998, -0.052202, 33.349834], [5.808796, -0.093964, 41.652074], [2.8652, 2.84356, 25.047594], [2.909998, 2.801797, 33.349834], [2.954796, 2.760035, 41.652074], [2.854, 2.854, 0.0], [5.741599, -0.031321, 29.198714], [5.786397, -0.073083, 37.500954], [5.831195, -0.114845, 45.803194], [2.887599, 2.822678, 29.198714], [2.932397, 2.780916, 37.500954], [2.977195, 2.739154, 45.803194], [2.822665, 0.048843, 27.105486], [2.867463, 0.007081, 35.407726], [2.912261, -0.034681, 43.709966], [0.085715, 2.793071, 27.171385], [0.130513, 2.751309, 35.473625], [0.175311, 2.709548, 43.775865], [2.907735, 5.638277, 22.989701], [2.952533, 5.596515, 31.291941], [2.997331, 5.554752, 39.594181], [3.042129, 5.512991, 47.896421], [5.689482, 2.852286, 31.226043], [5.73428, 2.810523, 39.528283], [5.779078, 2.768761, 47.830523]]}, "structure_after_relaxing_A": {"symbols": ["O", "O", "O", "O", "O", "O", "O", "O", "O", "O", "O", "O", "O", "O", "O", "O", "O", "O", "O", "O", "O", "O", "O", "O", "O", "O", "O", "O", "O", "O", "O", "O", "O", "Hf", "Hf", "Hf", "Hf", "Hf", "Hf", "Hf", "Hf", "Hf", "Hf", "Hf", "Pb", "Pb", "Pb", "Pb", "Pb", "Pb", "Pb", "Pb", "Pb", "Pb", "Pb", "O", "O", "O", "O", "O", "O", "O", "O", "O", "O", "O", "O", "O", "O", "O", "O", "O", "O", "O", "O", "O", "O", "O", "O", "O", "O", "O", "O", "O", "O", "O", "O", "O", "O", "O", "O", "O", "O", "O", "Zr", "Zr", "Zr", "Sn", "Sn", "Sn", "Sn", "Sn", "Sn", "Sn", "Sn", "Sn", "Sn", "Pb", "Pb", "Pb", "Pb", "Pb", "Pb", "Pb", "Pb", "Pb", "Pb", "Pb", "Pb", "Pb"], "cell": [[5.708, 0.0, 0.0], [0.0, 5.708, 0.0], [0.145594, -0.135726, 49.954314]], "positions": [[1.365263, 1.503489, 49.759202], [1.172421, 1.680335, 8.130644], [1.174619, 1.679757, 16.482097], [4.026421, 1.173665, 8.57629], [4.027283, 1.173261, 16.920475], [1.801564, 4.36098, 49.826743], [1.681579, 4.534335, 8.130644], [1.682163, 4.533083, 16.491046], [4.535579, 4.027665, 8.57629], [4.537484, 4.026651, 16.924221], [0.273527, 0.046364, 2.082024], [0.316611, 0.039615, 10.441834], [0.311031, 0.03982, 18.790175], [2.557013, 2.882765, 2.079632], [2.537389, 2.893615, 10.441834], [2.551472, 2.887583, 18.79877], [1.15765, 1.695457, 4.378927], [1.172421, 1.680335, 12.753024], [1.162084, 1.692374, 21.094116], [4.00945, 1.15518, 3.977754], [4.026421, 1.173665, 12.307377], [4.01557, 1.158455, 20.704051], [1.700486, 4.552015, 4.34844], [1.681579, 4.534335, 12.753024], [1.706753, 4.555125, 21.06488], [4.552109, 4.011008, 3.961408], [4.535579, 4.027665, 12.307377], [4.555892, 4.008303, 20.667199], [5.403368, 5.661986, 6.260916], [5.391389, -0.039615, 14.618567], [3.156652, 2.822756, 6.256734], [3.170611, 2.814385, 14.618567], [3.15764, 2.867169, 22.971734], [0.004725, -0.000691, 0.001239], [5.708, -0.0, 8.353467], [5.706646, 0.001616, 16.702728], [2.854, 2.854, 8.353467], [2.857913, 2.852744, 16.705467], [5.701601, 0.004407, 4.172406], [5.708, 0.0, 12.530201], [5.713479, -0.001581, 20.874109], [2.860997, 2.848028, 4.168653], [2.854, 2.854, 12.530201], [2.850691, 2.853908, 20.885896], [2.820194, 5.596963, 2.064115], [2.844418, 5.62301, 10.441834], [2.835551, 5.617725, 18.802729], [0.020568, 2.783648, 2.065111], [5.717582, 2.76901, 10.441834], [5.722907, 2.774615, 18.793007], [2.86474, 0.078623, 6.253175], [2.863582, 0.08499, 14.618567], [5.696329, 2.937927, 6.259182], [5.698418, 2.93899, 14.618567], [5.67545, 2.94456, 22.977104], [1.234503, 1.65822, 24.834068], [1.272616, 1.610684, 33.158392], [1.31781, 1.570782, 41.466433], [4.043655, 1.203085, 25.169508], [4.080882, 1.147195, 33.348562], [4.127814, 1.108477, 41.662233], [4.197816, 1.083076, 50.059935], [1.688095, 4.500948, 24.948387], [1.739114, 4.456399, 33.351106], [1.788294, 4.419588, 41.64515], [4.504605, 4.047828, 25.260408], [4.547379, 3.992911, 33.541276], [4.593675, 3.951737, 41.843779], [4.475255, 4.062409, 0.216389], [0.249791, 0.117444, 27.162563], [0.249836, 0.111582, 35.455215], [0.305401, 0.048605, 43.762056], [2.611649, 2.662294, 27.145779], [2.701429, 2.571783, 35.442808], [2.736735, 2.550802, 43.74954], [1.723063, 1.138875, 29.413135], [1.77013, 1.093629, 37.70845], [1.813354, 1.054496, 46.012191], [4.585524, 1.675082, 29.168407], [4.640817, 1.638788, 37.498756], [4.692871, 1.604019, 45.767694], [1.169666, 3.961201, 29.240555], [1.223977, 3.923046, 37.503152], [1.275729, 3.889339, 45.848311], [4.049521, 4.509878, 28.997163], [4.094664, 4.468203, 37.293458], [4.138479, 4.428154, 45.603807], [5.44267, 5.619963, 22.957854], [5.561013, 5.509457, 31.247931], [5.614958, 5.450252, 39.546692], [5.618151, 5.45081, 47.86029], [3.125255, 3.019894, 31.259062], [3.163365, 2.99005, 39.559099], [3.247174, 2.906795, 47.866442], [5.705769, 0.003078, 25.054126], [5.763998, -0.052202, 33.349834], [5.810648, -0.093222, 41.655902], [2.872905, 2.859397, 25.050511], [2.909998, 2.801797, 33.349834], [2.955072, 2.762439, 41.654226], [2.839602, 2.844738, 0.003351], [5.742675, -0.031802, 29.203495], [5.786397, -0.073083, 37.500954], [5.827577, -0.111641, 45.812608], [2.880542, 2.827673, 29.202488], [2.932397, 2.780916, 37.500954], [2.981502, 2.736966, 45.808933], [2.818913, 0.05394, 27.118175], [2.867463, 0.007081, 35.407726], [2.913431, -0.034115, 43.715065], [0.074452, 2.804242, 27.188152], [0.130513, 2.751309, 35.473625], [0.177353, 2.71674, 43.777571], [2.871539, 5.78047, 22.986355], [2.95066, 5.600397, 31.296118], [2.997331, 5.554752, 39.594181], [3.036919, 5.50576, 47.898376], [5.685322, 2.846289, 31.233173], [5.73428, 2.810523, 39.528283], [5.785739, 2.762696, 47.831919]]}}, "run_times": ["r²SCAN relaxation of a strained layer in the DFT code, 4 runs (20 atoms): 52 to 95 s each on 16 vCPUs (AMD EPYC, Intel Xeon).", "r²SCAN bands and permittivity of a strained layer in the DFT code, 2 runs (20 atoms): 159 to 160 s each on 16 vCPUs (AMD EPYC, Intel Xeon).", "r²SCAN, HSE06, dielectric-dependent hybrid and spin–orbit levels of a strained layer in the DFT code, 2 runs (20 atoms): 146 to 248 s each on 16 vCPUs (AMD EPYC).", "r²SCAN relaxation of the superlattice (120 atoms): 333 s on 16 vCPUs (Intel Xeon)."]}